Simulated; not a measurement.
{"formula": "LiAgP2S6", "space_group": "C2/c", "property": "spin–orbit splittings at the band edges", "method": {"name": "r²SCAN with spin–orbit coupling", "program": "dft", "known_error": "In our tests on 11 semiconductors with no atom heavier than tellurium, r²SCAN's split-off energies were typically 5% under the measured ones (in Carrier and Wei, arXiv:cond-mat/0403409), while its gaps are usually too narrow, and its spin splittings have had only one test against measurement (Sakano et al., arXiv:1205.3005)."}, "notes": ["The bands, and so the gap, were made self-consistent with spin–orbit coupling, with no atom moved.", "The crystal has an inversion, which with time reversal keeps every level twofold, so no band's spins are split.", "Coordinates of k are in the reciprocal axes of the conventional cell.", "The remaining notes are on the crystal's structure and ground state.", "r²SCAN puts Cu's and Ag's filled d levels too high, so such a compound's gap is typically 0.6 to 1.1 eV too narrow, and can close."], "caution": "The crystal's structure or ground state is in some doubt; see the notes after the results.", "values": {"r²SCAN_gap_without_the_coupling_eV": 2.0, "r²SCAN_gap_with_the_coupling_eV": 2.0, "valence_top_at": "near k = (0.42, 0, −0.42)", "conduction_bottom_at": "Γ", "valence_spin_splitting_meV": 0, "valence_spin_splitting_coefficient_α_eV_Å": 0, "conduction_spin_splitting_meV": 0, "conduction_spin_splitting_coefficient_α_eV_Å": 0}, "structure": {"cell": {"a": 12.435, "b": 11.765, "c": 6.127, "beta": 110.03}, "sites": [["Li", "4e", 0, 0.1445, 0.25], ["Ag", "4e", 0, 0.7223, 0.25], ["P", "8f", 0.2159, 0.4186, 0.2569], ["S", "8f", 0.1161, 0.0726, 0.6487], ["S", "8f", 0.1446, 0.2674, 0.1385], ["S", "8f", 0.1383, 0.4471, 0.5173]], "relaxed_in": "r²SCAN", "starting_structure": "a calculated one from the Alexandria database"}, "ground_state": {"method": "r²SCAN", "program": "dft", "energy_above_hull_meV_per_atom": 59, "magnetic_order": "none"}, "notes_on_the_results": {"notes": ["Without the coupling, neither edge is a threefold level that lies clear of the other bands, so no split-off energy is given.", "The remaining notes are on the crystal's structure and ground state.", "The crystal's relaxation moved far from the starting structure."]}, "run_times": {"this_property": ["r²SCAN+SOC single point with band energies (20 atoms, 24 k-points, with a search for the band edges over many further k-points): 42 s on 16 vCPUs (Intel Xeon)."]}}